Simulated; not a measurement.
{"formula": "Gd", "space_group": "P6_3/mmc", "property": "the elastic constants, and the bulk, shear and Young's moduli", "method": {"name": "small strains, starting from the crystal as relaxed in RPBE", "program": "our DFT code", "run_in": "RPBE", "as_run": ["Our DFT code strained the relaxed crystal, in RPBE."], "in_general": "The cell is strained slightly along each independent direction, its atoms are relaxed, and the elastic constants are read from the stresses, in the ground state's own method and magnetic order. The moduli are Hill's means for a dense polycrystal at 0 K. They say how a perfect crystal gives at first, and nothing of when it yields or breaks. Our DFT code, VASP or ABINIT gives the forces and stresses, and our own scripts fit the constants to them. Outside our DFT code they also relax the atoms, and they correct VASP's stress for its cutoff."}, "notes": ["Our DFT code strained the relaxed crystal, in RPBE."], "structure": {"cell": {"a": 3.707, "c": 5.946}, "sites": [["Gd", "2c", "1/3", "2/3", 0.25]], "relaxed_in": "RPBE", "starting_structure": "a measured one from the Crystallography Open Database"}, "values": {"bulk_modulus_in_GPa": 31, "shear_modulus_in_GPa": 22, "Young's_modulus_in_GPa": 54}, "notes_on_the_results": {"notes": ["Elastic constants in GPa (atoms relaxed under strains of about 2%, x along a and y in the plane of a and b): C₁₁ = 62.5, C₁₂ = 19.4, C₁₃ = 12.5, C₃₃ = 66.0, C₄₄ = 21.1.", "A polycrystal, by Hill's mean: bulk modulus 31.1 GPa, shear modulus 22.4 GPa, Young's modulus 54.2 GPa, Poisson's ratio 0.21."]}, "run_times": {"this_calculation": ["Our DFT code, RPBE relaxation in a fixed cell for the elastic constants, 5 runs (2 atoms, 6,776 k-points, spin-polarised): from 9 s (1 step) to 82 s (3 steps) on 16 vCPUs, summing to 3.0 min."]}}